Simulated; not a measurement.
{"formula": "FeNi3Pd6", "space_group": "P2_1/m", "property": "magnetic ground state among collinear orders", "method": {"name": "r²SCAN", "program": "dft", "known_error": "On metals of V to Ni other than oxides and halides in our tests, it told rightly whether a magnet has a net moment or is an antiferromagnet in 82 of 96, made strong magnets' net moments 14% too large on average, and gave moments to 13 of 22 that have no magnetic order. Its competing phases and elements may have used any of our builds. Put on one zero, their energies agreed within 0.13 meV per atom in nine of ten, but about one magnetic run in fifty ended in another state."}, "notes": ["The moments are spins alone, and a site's is that within a sphere whose radius is about 0.4 of its atom's shortest bond.", "A label such as Ni1 counts that element's sites, in the structure's order.", "Moments that are too large can reverse the polarisation's sign, as they do in iron.", "r²SCAN puts the magnetic metals Cr, Fe and Co too low in energy beside many of their compounds, so one that has been made can seem unstable, most of all where that element is among its competing phases.", "In our tests r²SCAN made most magnetic metals' net moments too large, a few by over half. A weak moment can be several times too large, and even a large one may not be real."], "caution": "Some of these results are doubtful; see the notes after them.", "values": {"magnetic_order": "ferromagnetic", "kind_of_order_is_decided_in_this_method": true, "net_moment_μB_per_formula_unit": 8.02, "magnetisation_T": 0.69, "site_moments_μB": {"Fe": 3.46, "Ni1": 1.04, "Ni2": 1.0, "Ni3": 1.04, "Pd1": 0.37, "Pd2": 0.31, "Pd3": 0.32, "Pd4": 0.35, "Pd5": 0.25, "Pd6": 0.32}, "spin_polarisation_at_fermi_level_percent": -65, "list_of_orders": [{"order": "parallel spins", "energy_meV_per_magnetic_atom": 0}, {"order": "spins opposed in none of the Fe–Fe pairs at 2.85 Å, none at 7.00 Å and half at 7.72 Å", "energy_meV_per_magnetic_atom": 17.2}, {"order": "spins opposed in none of the Fe–Fe pairs at 2.85 Å, none at 7.00 Å and all at 7.72 Å", "energy_meV_per_magnetic_atom": 43}, {"order": "spins opposed in all of the Fe–Fe pairs at 2.85 Å, none at 7.00 Å and all at 7.72 Å", "energy_meV_per_magnetic_atom": 46}]}, "structure": {"cell": {"a": 8.272, "b": 3.853, "c": 8.527, "beta": 92.26}, "sites": [["Fe", "2e", 0.0569, 0.25, 0.3923], ["Ni", "2e", 0.2535, 0.25, 0.9992], ["Ni", "2e", 0.4484, 0.25, 0.6027], ["Ni", "2e", 0.652, 0.25, 0.1953], ["Pd", "2e", 0.1527, 0.25, 0.6961], ["Pd", "2e", 0.3633, 0.25, 0.3065], ["Pd", "2e", 0.5425, 0.25, 0.9011], ["Pd", "2e", 0.7445, 0.25, 0.4913], ["Pd", "2e", 0.8466, 0.25, 0.7956], ["Pd", "2e", 0.9447, 0.25, 0.0999]], "relaxed_in": "r²SCAN", "starting_structure": "a calculated one from the Alexandria database"}, "ground_state": {"method": "r²SCAN", "program": "dft", "energy_above_hull_meV_per_atom": 64}, "notes_on_the_results": {"notes": ["By their coarse meshes of k-points, the list's energies can be several meV off.", "The polarisation is averaged over about 0.1 eV, and is negative since it favours the minority spin.", "This is the lowest state found from 12 collinear starts. The list's distances and energies, per Fe or Ni atom, are from rougher runs with fewer k-points, on the structure relaxed from parallel spins. With the two compared states relaxed and with the full k-points, the best other state of short period (spins opposed in none of the pairs at 2.85 Å, none at 7.00 Å and all at 7.72 Å) lies 38 meV per Fe or Ni atom higher. An order that turns over less often, as with two layers up and two down, or unevenly, as with one spin in four, lies closer to parallel spins, at +18.5 meV per Fe or Ni atom with the full k-points, but isn't counted as the best other state. The list leaves out further states, from +59 up."]}}